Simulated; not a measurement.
{"formula": "Fe6CoRu", "space_group": "R-3m", "property": "Mössbauer parameters", "of": {"nucleus": "99Ru"}, "method": {"name": "r²SCAN", "program": "dft", "known_error": "In our tests its isomer shifts missed 11 measured ones by 0.06 mm/s on average, of a range of 1.9."}, "notes": ["The parameters are for atoms at rest. Velocities are for the γ ray of 89.4 keV. The coupling is eQVzz, for the excited level's tabulated quadrupole moment Q of +231 mb (Stone, IAEA, INDC(NDS)-0833, 2021).", "The hyperfine field rests on the calculated magnetic order, leaves out its orbital and dipolar parts, which can be as large, and isn't given as a value. In our tests on two oxides, with parallel spins, it was 0.9 and 2.9 times the measured one.", "The isomer shift is against Ru metal, from the density at the nucleus by a straight line that is fitted to the measured shifts of 11 sites. Four of those are complex ions, which we calculated in salts of our own choice. We haven't compared this nucleus's calculated couplings with measured ones.", "The gradients are those of the magnetic state, whose order, uneven filling of the orbitals or slight distortion can give a site a gradient or an asymmetry that the structure's symmetry forbids.", "The remaining notes are on the crystal's structure and ground state.", "r²SCAN puts the magnetic metals Cr, Fe and Co too low in energy beside many of their compounds, so one that has been made can seem unstable, most of all where that element is among its competing phases.", "r²SCAN can give a metal moments that are too large, or that the real one lacks, and can choose the wrong order."], "caution": "The crystal's structure or ground state is in some doubt; see the notes after the results.", "values": {"sites": {"Ru": {"isomer_shift_mm_per_s": -0.07, "quadrupole_coupling_mm_per_s": -0.02, "Vzz_1e21_V_per_m2": -0.28, "asymmetry": 0, "Vzz_axis": "along c (towards a neighbouring Fe)", "contact_hyperfine_field_T": null}}}, "structure": {"cell": {"a": 4.088, "c": 19.902}, "sites": [["Fe", "6c", 0, 0, 0.1225], ["Fe", "6c", 0, 0, 0.2499], ["Fe", "6c", 0, 0, 0.3727], ["Co", "3a", 0, 0, 0], ["Ru", "3b", 0, 0, 0.5]], "relaxed_in": "r²SCAN", "starting_structure": "a calculated one from the Alexandria database"}, "ground_state": {"method": "r²SCAN", "program": "dft", "energy_above_hull_meV_per_atom": 34, "magnetic_order": "ferromagnetic"}, "notes_on_the_results": {"notes": ["At Ru the calculation gives a contact hyperfine field of −93.6 T, counted as positive along the crystal's net spin moment.", "By Löwdin's projections, Ru's d orbitals hold 7.55 electrons, and dxy + dx²−y² − (dxz + dyz)/2 − dz² is 0.00, with z along the axis of Vzz. These counts move charge from anions to cations, so they compare only between sites with like neighbours, and to about 0.03 electron. A positive imbalance makes Vzz more positive, but uneven p orbitals, which aren't counted, often outweigh it.", "The remaining notes are on the crystal's structure and ground state.", "The ground state leaves out spin–orbit coupling, which is strong on Ru, and can change or remove the moments, and with them the order and any gap."]}, "run_times": {"this_property": ["r²SCAN single point with electric field gradients, 2 runs (8 atoms, spin-polarised): 49 s (2,048 k-points) and 72 s (4,000 k-points) on 16 vCPUs (AMD EPYC).", "r²SCAN single point (8 atoms, 864 k-points, spin-polarised): 87 s on 4 vCPUs (AMD EPYC).", "Together these used 38 vCPU-minutes."]}}